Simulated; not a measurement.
{"material": "amorphous Al₄₉Y₂₉Hf₂₂ oxide", "nominal_atomic_percent": {"Al": 18.77, "Hf": 8.43, "O": 61.69, "Y": 11.11}, "how_its_cells_were_made": "The learned potential PET-MAD-S 1.6 cooled 6 melts of about 100 atoms (starting temperature 4300 to 4400 K) at 94 to 98 K/ps, with its pressure corrected to DFT's, to 45% of their starting temperature, and then to 300 K in a few ps. VASP, in r²SCAN+rVV10 without spin, then relaxed each glass's atoms and volume at 0 K. Springs kept the hot anions from pairing. So fast a quench leaves more disorder than a real glass has, and the composition may really crystallise or unmix.", "cells": 6, "density": {"method": "The volume that VASP's r²SCAN+rVV10 gave after the learned potential's quench.", "known_error": "It was 4% from the measured density (root mean square) in 45 oxide glasses and dense films.", "g_per_cm3": 5.37}, "thermal_conductivity": {"method": "Calculated by the harmonic theory of Allen and Feldman, in r²SCAN+rVV10 without spin, by our plane-wave PAW DFT code. That relaxed each cell's atoms again at its volume, to 0.003 eV/Å, and found its force constants by perturbation theory, at 500 eV and Γ. They were interpolated to 4×4×4 wavevectors, with the long-ranged forces of the Born charges. A mode's diffusivity sums its couplings to the others by the heat flux, and we gave that sum's delta function a Gaussian's standard deviation of 1.2 to 1.3 meV, which is four spacings of the lower half of the modes. The modes have Bose–Einstein statistics, and the structure is frozen at every temperature. Anharmonicity, the long free paths of sound waves, any electrons' heat and a film's interfaces are left out.", "known_error": "It usually reads low, and it failed its check on films. For about 55 bulk oxide glasses at room temperature, it gave a median 0.8 of the measured value, and 0.65 to 1.1 for eight in ten. About a quarter of those were measured as diffusivities, which we multiplied by our own heat capacities. For 19 oxide and nitride films the median was 0.8 too, but that range was 0.5 to 1.6, and it predicted the changes between one laboratory's films no better than assuming none. In–Zn and In–Ga–Zn oxides read 0.45 to 0.75, and no oxide of Hf or Zr could be checked. Other temperatures are nearly unchecked, and the cold values can be much lower still, as Si₃N₄'s was at 100 K.", "numerical_tests": "In tests on three to fourteen oxide cells each, other k-points, a higher cutoff or HSE06 moved the value at 300 K by under 2%. Twice the atoms moved Al₂O₃'s by 2%, and SiO₂'s by −1 ± 8%. VASP's force constants, with our own sum, agreed within 3% in two cells.", "at_300_k_w_per_m_k": 0.872, "its_standard_error_over_the_cells": 0.01, "by_cell_at_300_k_w_per_m_k": {"1": 0.859, "2": 0.817, "3": 0.907, "4": 0.877, "5": 0.895, "6": 0.876}, "thermal_diffusivity_at_300_k_mm2_per_s": 0.363, "by_temperature_w_per_m_k": {"100 K": 0.393, "150 K": 0.567, "200 K": 0.701, "250 K": 0.8, "300 K": 0.872, "400 K": 0.964, "500 K": 1.02, "600 K": 1.05}}, "minimum_thermal_conductivity": {"method": "Cahill and Pohl's formula, for comparison, with the speeds of sound from Voigt's averages of VASP's r²SCAN+rVV10 elastic constants. For those a learned potential proposed how the ions follow a strain.", "known_error": "For about 75 oxides and nitrides, the value at 300 K was a median 1.0 times the measured one, and 0.7 to 1.6 for eight in ten. Such cells' Young's moduli average about a fifth under the measured ones, so the speeds are probably a tenth low.", "longitudinal_and_transverse_speeds_km_per_s": [5.71, 3.11], "at_300_k_w_per_m_k": 1.1, "at_high_temperature_w_per_m_k": 1.2}, "thermodynamics": {"method": "Our harmonic sums over the same r²SCAN+rVV10 modes of our DFT code, at constant volume.", "known_error": "They weren't checked against measurements. They leave out anharmonicity, expansion, the glass transition and the configurational entropy.", "heat_capacity_j_per_g_k": {"100 K": 0.166, "150 K": 0.262, "200 K": 0.34, "250 K": 0.401, "300 K": 0.447, "400 K": 0.508, "500 K": 0.544, "600 K": 0.566}, "vibrational_entropy_at_300_k_j_per_k_and_mole_of_atoms": 17.4, "zero_point_energy_mev_per_atom": 76.4}, "vibrations": {"method": "Our sums over the same harmonic r²SCAN+rVV10 modes and Allen–Feldman diffusivities of our DFT code, with the cells pooled. A participation ratio is 1 where all atoms share a mode's energy equally.", "known_error": "They weren't checked against measurements. In four cells of various glasses, VASP's wavenumbers agreed within about 5 cm⁻¹ (root mean square). So small a cell describes the lowest band poorly, and overstates a localised mode's participation ratio.", "columns": ["per cent of the modes", "their mean diffusivity in mm²/s", "per cent of the conductivity at 300 K", "their mean participation ratio at Γ", "per cent of the infrared intensity at Γ, by the Born charges of every cell"], "by_wavenumber_per_cm": {"0 to 100": [6.4, 0.664, 16.1, 0.19, 0.8], "100 to 200": [16.4, 0.398, 24.0, 0.29, 5.1], "200 to 300": [15.2, 0.352, 18.3, 0.42, 12.0], "300 to 400": [14.4, 0.333, 14.7, 0.42, 14.8], "400 to 500": [13.4, 0.328, 11.7, 0.37, 19.5], "500 to 600": [10.6, 0.283, 6.7, 0.32, 14.2], "600 to 700": [9.3, 0.266, 4.5, 0.28, 14.9], "700 to 800": [8.0, 0.233, 2.7, 0.22, 11.0], "800 to 900": [4.9, 0.2, 1.1, 0.14, 5.6], "900 to 1000": [1.4, 0.089, 0.1, 0.04, 2.1], "1000 to 1100": [0.1, 0.003, 0.0, 0.03, 0.0]}}, "dielectric_response": {"method": "Perturbation theory in r²SCAN+rVV10 by our DFT code, on a shifted 2×2×2 mesh, with the ions' part from the harmonic modes at Γ. One soft mode can dominate that part in a cell, so these are medians over every cell.", "known_error": "These weren't themselves checked against measurements. In 356 oxide cells both constants were a median 2% above those of a method in VASP, whose static constant erred by about 25% against measured oxides. That one was 1.6 to 1.8 times too high for five of nine films with much La or Zr, and only 0.4 to 0.6 of the four highest measured constants, those of Nb₂O₅, SrTa₂O₆, LaLuO₃ and a bismuth borate.", "electronic_dielectric_constant": 3.48, "static_dielectric_constant": 13.6, "mean_born_charges_e": {"Al": 2.8, "Hf": 4.62, "O": -2.15, "Y": 3.72}}, "run_times": ["r²SCAN+rVV10 relaxation, perturbation theory with a field and Allen–Feldman sums in our DFT code, 6 runs (99 to 102 atoms): 505 to 601 s each on 16 vCPUs (AMD EPYC)."]}